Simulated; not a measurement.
{"formula": "Gd7LuO12", "space_group": "I2_12_12_1", "property": "band gap and magnetic moments under pressure", "method": {"name": "r²SCAN, from cells of slightly less and more volume with the shape and atoms relaxed, at 0 K", "program": "dft", "known_error": "In our tests of r²SCAN on nine mostly stiff crystals without moments, the gap's dE/d ln V was on average 1.0 eV from the measured one and its dE/dP 7 meV per GPa, though a soft crystal's error per GPa can be many times that, and those tests say nothing of a magnet's slopes."}, "notes": ["The remaining notes are on the crystal's structure and ground state.", "The gap in r²SCAN is typically 20 to 30% too narrow, by our tests.", "r²SCAN can choose the wrong magnetic order, or give one to a crystal that really has none."], "structure": {"cell": {"a": 10.739, "b": 10.742, "c": 10.755}, "sites": [["Gd", "4a", 0.0312, 0, 0.25], ["Gd", "4b", 0.25, 0.4706, 0], ["Gd", "4b", 0.25, 0.9683, 0], ["Gd", "4c", 0, 0.25, 0.0297], ["Gd", "4c", 0, 0.25, 0.5332], ["Gd", "8d", 0.2471, 0.2494, 0.7518], ["Lu", "4a", 0.5324, 0, 0.25], ["O", "8d", 0.1049, 0.3543, 0.877], ["O", "8d", 0.1107, 0.1518, 0.3794], ["O", "8d", 0.1169, 0.1055, 0.6537], ["O", "8d", 0.1215, 0.3906, 0.1502], ["O", "8d", 0.1498, 0.38, 0.6121], ["O", "8d", 0.1508, 0.1209, 0.1084]], "relaxed_in": "r²SCAN", "starting_structure": "a guess, made by putting other elements into another crystal's structure, and relaxing or resizing it with learned potentials"}, "values": {"gap_slope_with_pressure_meV_per_GPa": 9.4, "gap_slope_with_log_volume_eV": -1.36, "least_direct_gap_slope_with_log_volume_eV": -1.84, "log_moment_slope_with_log_volume": 0.02, "hydrostatic_bulk_modulus_GPa": 144}, "ground_state": {"method": "r²SCAN", "program": "dft", "energy_above_hull_meV_per_atom": 4, "band_gap_eV": 3.95, "magnetic_order": "ferrimagnetic"}, "notes_on_the_results": {"notes": ["With 2% less and more volume (steps of 0.02 in ln V), and the shape and atoms relaxed, in the same magnetic order, the pressure changes by +3.01 and −2.76 GPa, which is a bulk modulus of 144 GPa. Each 1% of volume changes a by 0.34%, b by 0.33% and c by 0.33%.", "The r²SCAN gap changes by +25 meV when squeezed and by −29 meV when stretched, so dE/d ln V is −1.36 eV and dE/dP is 9.4 meV per GPa.", "The least direct gap changes by +35 meV when squeezed and by −39 meV when stretched, so its dE/d ln V is −1.84 eV and its dE/dP is 12.7 meV per GPa.", "The integral of the spin density's size, which is 2.47 μB per atom, changes by −0.04% when squeezed and by +0.04% when stretched, so d ln m/d ln V is 0.02. The net moment doesn't change."]}, "run_times": {"this_property": ["r²SCAN relaxation in a fixed cell, 6 runs (40 atoms, 72 k-points, spin-polarised): from 2.1 min (3 steps) to 3.4 min (4 steps) on 16 vCPUs (AMD EPYC), summing to 15 min.", "r²SCAN single point with band energies, 3 runs (40 atoms, 72 k-points, spin-polarised): from 73 s (bands at 12 k-points) to 1.8 min (bands at 37 k-points) on 16 vCPUs (AMD EPYC), summing to 4.3 min.", "Together these used 5.3 vCPU-hours."]}}